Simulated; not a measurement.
{"formula": "Sc3Te4", "space_group": "Pbam", "property": "relaxed structure and formation energy", "method": {"name": "r²SCAN+rVV10", "program": "dft", "known_error": "On compounds with a large volume per atom in our tests, it missed measured formation enthalpies by 0.06 eV per atom and volumes by 1.7% on average. Its competing phases and elements may have used any of our builds. Put on one zero, their energies agreed within 0.13 meV per atom in nine of ten, but about one magnetic run in fifty ended in another state."}, "notes": ["A learned potential took the relaxation's first steps, and DFT finished it. No distortion of lower symmetry was looked for, except any that an order of spins or orbitals brings, so the crystal may be unstable against one.", "The values with spin–orbit coupling rest on a further run, with no atom moved. All the others leave it out.", "The hull is built from a list of measured and predicted phases of these elements, in the same method. Most of those were relaxed by a learned potential and then loosely by DFT, which in a few left the potential's cell as it was.", "In our tests the cohesive energies of 22 transition metals missed by 0.4 eV per atom on average, and a compound carries its elements' errors in proportion.", "The states at the Fermi level are averaged over about 0.1 eV.", "A label such as Sc1 counts that element's sites, in the structure's order.", "The formation energy is relative to hcp Sc (ferromagnetic in r²SCAN+rVV10, unlike the real metal; the moments lower that metal by about 40 meV per Sc atom) and trigonal Te."], "structure": {"cell": {"a": 6.763, "b": 14.269, "c": 4.129}, "sites": [["Sc", "2a", 0, 0, 0], ["Sc", "4h", 0.0137, 0.2471, 0.5], ["Te", "4g", 0.2337, 0.6626, 0], ["Te", "4h", 0.2444, 0.9162, 0.5]], "relaxed_in": "r²SCAN+rVV10", "before_relaxation": {"source": "a guess, made by putting other elements into another crystal's structure, and relaxing or resizing it with learned potentials", "space_group": "Pbam", "cell": {"a": 6.848, "b": 14.36, "c": 4.171}, "sites": [["Sc", "2a", 0, 0, 0], ["Sc", "4h", 0.0099, 0.2499, 0.5], ["Te", "4g", 0.2415, 0.6646, 0], ["Te", "4h", 0.2389, 0.9159, 0.5]]}}, "values": {"formation_energy_eV_per_atom": -1.455, "energy_above_hull_meV_per_atom": 0, "cohesive_energy_eV_per_atom": 4.69, "band_gap_eV": 0.0, "states_at_fermi_level_per_eV_per_atom": 0.35, "unenhanced_sommerfeld_coefficient_mJ_per_K2_per_mol_of_atoms": 0.82, "density_g_per_cm3": 5.38, "volume_Å3_per_atom": 28.46, "magnetic_order": "none", "formation_energy_with_spin_orbit_eV_per_atom": -1.446, "band_gap_with_spin_orbit_eV": 0.0, "states_at_fermi_level_with_spin_orbit_per_eV_per_atom": 0.35, "dimensions_of_bonding": 3, "is_polar": false, "nearest_neighbours_Å": {"Sc–Te": 2.9}, "neighbours": {"Sc1": "6 Te (4 at 2.90 and 2 at 2.94 Å) [ScTe₆ octahedron]", "Sc2": "6 Te at 2.91 to 2.95 Å and 2 Sc at 3.38 Å [ScTe₆ octahedron]", "Te1": "5 Sc (3 at 2.94 and 2 at 2.95 Å)", "Te2": "4 Sc (2 at 2.90, 1 at 2.91 and 1 at 2.92 Å)"}, "lowest_mixture_of_other_formulas": [{"formula": "Sc5Te6", "space_group": "P-3m1", "share_of_atoms": 0.524, "formation_energy_eV_per_atom": -1.443, "structure_is_by_analogy": true}, {"formula": "Sc2Te3", "space_group": "Fddd", "share_of_atoms": 0.476, "formation_energy_eV_per_atom": -1.442, "structure_is_from": "the Materials Project"}], "energy_above_that_mixture_meV_per_atom": -13}, "notes_on_the_results": {"notes": ["Through its 6 Te, Sc1 shares edges with 6 Sc, and corners with 8 Sc (Sc–Te–Sc 131 to 134°). Through its 6 Te, Sc2 shares faces with 2 Sc, edges with 4 Sc, and corners with 8 Sc (Sc–Te–Sc 130 to 134°).", "Another structure of this formula, one from Alexandria in space group C2/m, lies 7 meV per atom above the crystal.", "The relaxed crystal is itself among the listed phases, one built by analogy with a form of Y₃Te₄.", "No lower state came from starting with parallel or opposed spins. The first, coarse run had moments, which died in the relaxation."]}, "run_times": {"relaxation_and_ground_state": ["The learned potential PET-MAD, first guess at the structure, which DFT may not use (14 atoms): 12 s on 4 vCPUs (AMD EPYC).", "r²SCAN+rVV10 single point, 4 runs (14 atoms): from 13 s (80 k-points, light settings) to 20 s (24 k-points, spin-polarised) on 4 vCPUs (AMD EPYC), summing to 67 s.", "r²SCAN+rVV10 single point, 9 runs: from 10 s (14 atoms, 80 k-points, spin-polarised, light settings) to 62 s (28 atoms, 48 k-points, spin-polarised, light settings) on 16 vCPUs, summing to 4.3 min.", "r²SCAN+rVV10 relaxation, 2 runs (14 atoms, 96 k-points, spin-polarised, 6 steps): 41 to 49 s each on 16 vCPUs (AMD EPYC).", "r²SCAN+rVV10 single point with band energies (14 atoms, 112 k-points, bands at 131 k-points): 23 s on 16 vCPUs (AMD EPYC).", "r²SCAN+rVV10 single point with density of states (14 atoms, 64 k-points, 512-point k-mesh for the density of states): 18 s on 16 vCPUs (AMD EPYC).", "r²SCAN+rVV10+SOC single point with density of states (14 atoms, 64 k-points, 512-point k-mesh for the density of states): 44 s on 16 vCPUs (AMD EPYC).", "Together these used 2.0 vCPU-hours."]}}